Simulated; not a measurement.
{"formula": "B6P", "space_group": "R-3m", "property": "relaxed structure and ground state", "method": {"name": "PBEsol", "program": "dft", "in_general": "The crystal is relaxed with density functional theory in a plane-wave PAW code, using PBEsol, a GGA functional, with spin. DFT starts from a learned potential's guess (PET-MAD or PET-OMat) where that lies near the starting structure, and from the starting structure too where the guess goes far. A few collinear magnetic orders are tried wherever a moment survives, and the relaxation keeps the starting symmetry unless such an order lowers it. All this is at 0 K, for perfectly ordered crystals, without zero-point energy, spin–orbit coupling, a Hubbard U or long-range dispersion forces."}, "structure": {"cell": {"a": 5.969, "c": 11.788}, "sites": [["B", "18h", 0.1043, 0.8957, 0.3824], ["B", "18h", 0.1554, 0.8446, 0.5284], ["P", "6c", 0, 0, 0.0949]], "relaxed_in": "PBEsol", "starting_structure": "a calculated one from the Materials Project", "before_relaxation": {"space_group": "R-3m", "cell": {"a": 5.979, "c": 11.828}, "sites": [["B", "18h", 0.1046, 0.8954, 0.3826], ["B", "18h", 0.1556, 0.8444, 0.5285], ["P", "6c", 0, 0, 0.0947]]}}, "values": {"volume_Å3_per_atom": 8.66, "density_g_per_cm3": 2.62, "formation_energy_eV_per_atom": -0.291, "band_gap_eV": 2.39, "least_direct_gap_eV": 2.42, "magnetic_order": "none"}, "notes_on_the_results": {"notes": ["Relaxed B₆P: space group R-3m, 14 atoms in the primitive cell, 8.66 Å³ per atom, 2.62 g/cm³", "Neighbours: B1 has 6 B at 1.73 to 1.87 Å. B2 has 5 B (2 at 1.74, 2 at 1.77 and 1 at 1.80 Å) and 1 P at 1.91 Å. P has 3 B at 1.91 Å and 1 P at 2.24 Å.", "Formation energy: −0.291 eV per atom, from α-rhombohedral B (space group R-3m) and black P (space group Cmce; measured enthalpies usually start from red P or else from white P, which lies higher).", "Magnetism: no moments survive from a start with parallel spins.", "Band gap (PBEsol): 2.39 eV, indirect, from a point near k = (0.23, 0, 0.2) to the zone-boundary point k = (0.5, 0, 0.5). The least direct gap is 2.42 eV, at the zone-boundary point k = (0.5, 0, 0.5). Here k is in the reciprocal axes of the conventional cell."]}, "run_times": {"this_calculation": ["PBEsol single point, 2 runs (14 atoms): 3 s (7×7×7 k-mesh) and 5 s (80 k-points, spin-polarised) on 4 vCPUs (AMD EPYC).", "PBEsol relaxation (14 atoms, 80 k-points, 6 steps): 4 s on 4 vCPUs (AMD EPYC).", "PBEsol single point with band energies, 2 runs (14 atoms, 80 k-points): 3 s (bands at 33 k-points) and 4 s (bands at 74 k-points) on 4 vCPUs (AMD EPYC).", "Together these used 76 vCPU-seconds."]}}